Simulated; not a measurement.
{"formula": "Ca2MgIrO6", "space_group": "C2/m", "property": "Mössbauer parameters", "of": {"nucleus": "193Ir"}, "method": {"name": "r²SCAN", "program": "dft", "known_error": "These runs use the DFT code's usual PAW data, as the ground state did."}, "notes": ["The hyperfine field rests on the calculated magnetic order, leaves out its orbital and dipolar parts, which can be as large, and isn't given as a value. It has hardly been tested at this nucleus, and may be several times off.", "Spin–orbit coupling is left out, which can move the gradients at and beside Ir. In our tests it moved some heavy elements' by next to nothing, and Bi's in Bi₂Se₃ by over half.", "The gradients are those of the magnetic state, whose order, uneven filling of the orbitals or slight distortion can give a site a gradient or an asymmetry that the structure's symmetry forbids.", "The gradient at Ir depends on how its open d shell is filled, which spin–orbit coupling, left out here, can change. In our tests on four salts of Fe with nearly degenerate d orbitals, the splittings were mostly 1.6 to 3 times too large.", "Where the asymmetry is near 1, the signs and Vzz's axis say little.", "The remaining notes are on the crystal's structure and ground state.", "The magnetic orders were compared without spin–orbit coupling, which is strong on Ir, and can change which is lowest.", "r²SCAN can choose the wrong magnetic order, or give one to a crystal that really has none."], "caution": "The crystal's structure or ground state is in some doubt; see the notes after the results.", "structure": {"cell": {"a": 9.408, "b": 5.45, "c": 5.49, "beta": 125.09}, "sites": [["Ca", "4i", 0.2491, 0, 0.7332], ["Mg", "2a", 0, 0, 0], ["Ir", "2d", 0, 0.5, 0.5], ["O", "4i", 0.2602, 0, 0.1656], ["O", "8j", 0.0523, 0.2546, 0.3112]], "relaxed_in": "r²SCAN", "starting_structure": "a calculated one from the Alexandria database"}, "values": {"sites": {"Ir": {"isomer_shift_mm_per_s": 0.97, "quadrupole_splitting_mm_per_s": 0.38, "Vzz_1e21_V_per_m2": 2.18, "asymmetry": 0.96, "Vzz_axis": "at 39° to its shortest bond (to O)", "contact_hyperfine_field_T": null}}}, "ground_state": {"method": "r²SCAN", "program": "dft", "energy_above_hull_meV_per_atom": 20, "magnetic_order": "antiferromagnetic"}, "notes_on_the_results": {"notes": ["The parameters are for atoms at rest. Velocities are for the γ ray of 73 keV. The splitting has the sign of eQVzz, for the ground level's tabulated quadrupole moment Q of +751 mb (Stone, IAEA, INDC(NDS)-0833, 2021).", "At Ir the calculation gives a contact hyperfine field of size 90.1 T.", "By Löwdin's projections in the DFT code, Ir's d orbitals hold 6.53 electrons, and dxy + dx²−y² − (dxz + dyz)/2 − dz² is −0.01, with z along the axis of Vzz. These counts move charge from anions to cations, so they compare only between sites with like neighbours, and to about 0.03 electron. A positive imbalance makes Vzz more positive, but uneven p orbitals, which aren't counted, often outweigh it.", "The isomer shift is against Ir metal, from the density at the nucleus by a straight line that is fitted to the measured shifts of 7 sites. So few sites make the known error itself unsure, and five of them are complex ions, which we calculated in salts of our own choice.", "The remaining notes are on the crystal's structure and ground state.", "The crystal's relaxation began in space group R-3 with 10 atoms in the primitive cell, and didn't keep that symmetry.", "The crystal lies 20 meV per atom above another structure of this formula, one from Alexandria in space group P2_1/c.", "Without a U, the gap in r²SCAN of a compound with moments on an open d shell can be several times too narrow."]}, "run_times": {"this_property": ["r²SCAN single point with electric field gradients (20 atoms, 168 k-points, spin-polarised): 30 s on 16 vCPUs (Intel Xeon).", "r²SCAN single point (20 atoms, 168 k-points, spin-polarised): 48 s on 16 vCPUs (AMD EPYC).", "Together these used 21 vCPU-minutes."]}}